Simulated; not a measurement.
{"series": "Responses to fields and strains: Fluorite oxides, in a cell of 32 formula units, as a (001) film at +1% strain", "what_changes": "the host", "about": "These values are gathered from the members' own records, and the series may have further members that aren't given here. A pair of members is compared in the methods that have both. The methods disagree on it if two put it in opposite orders, each by more than any stated margin, and it's otherwise too close to tell if one is within that margin. Signs are counted likewise. A percentage is null where the mean size is within the margin. Agreement between methods doesn't show that they're right.", "quantities": [{"quantity": "the polar phase's static permittivity normal to the film", "methods_and_checks": ["DFT, for one domain at 0 K, from structures that the learned potential PET-MAD proposed. Each functional has its own relaxations. Against measurements, the static permittivity of stress-free cells in r²SCAN+rVV10 had errors of −31 to +145% (8 values) in HfO2 and its alloys and −11 to +27% (6 values) in ZrO2 and its alloys."], "members": [{"member": "Hf0.5Zr0.5O2", "r²SCAN+rVV10": 24.6, "r²SCAN": 25.5, "PBEsol": 25.5, "LDA": 23.7}, {"member": "HfO2", "r²SCAN+rVV10": 22.0, "r²SCAN": 22.9, "PBEsol": 23.0, "LDA": 21.5}, {"member": "ZrO2", "r²SCAN+rVV10": 27.6, "r²SCAN": 28.6, "PBEsol": 28.3, "LDA": 26.1}], "agreement": {"margin": 0.3, "all methods": {"on_each_member's_sign": {"agree": 3, "disagree": 0}, "on_each_pair's_order": {"agree": 3, "disagree": 0}}, "r²SCAN against r²SCAN+rVV10": {"on_each_member's_sign": {"agree": 3, "disagree": 0}, "on_each_pair's_order": {"agree": 3, "disagree": 0}, "mean_difference": 0.933, "mean_absolute_difference_as_percent_of_the_mean_size": 3.8, "mean_absolute_difference_in_changes_between_members_as_percent_of_their_mean_size": 1.8}, "PBEsol against r²SCAN+rVV10": {"on_each_member's_sign": {"agree": 3, "disagree": 0}, "on_each_pair's_order": {"agree": 3, "disagree": 0}, "mean_difference": 0.867, "mean_absolute_difference_as_percent_of_the_mean_size": 3.5, "mean_absolute_difference_in_changes_between_members_as_percent_of_their_mean_size": 5.4}, "LDA against r²SCAN+rVV10": {"on_each_member's_sign": {"agree": 3, "disagree": 0}, "on_each_pair's_order": {"agree": 3, "disagree": 0}, "mean_difference": -0.967, "mean_absolute_difference_as_percent_of_the_mean_size": 3.9, "mean_absolute_difference_in_changes_between_members_as_percent_of_their_mean_size": 17.9}}}, {"quantity": "the polar phase's e33, in C/m²", "methods_and_checks": ["DFT, for one domain at 0 K, from structures that the learned potential PET-MAD proposed. Each functional has its own relaxations. Signs are for an axis along the polarisation, as counted from the fluorite structure. This quantity wasn't checked against measurements in HfO2 or ZrO2."], "members": [{"member": "Hf0.5Zr0.5O2", "r²SCAN+rVV10": -1.83, "r²SCAN": -1.72, "PBEsol": -1.75, "LDA": -1.89}, {"member": "HfO2", "r²SCAN+rVV10": -1.69, "r²SCAN": -1.62, "PBEsol": -1.64, "LDA": -1.74}, {"member": "ZrO2", "r²SCAN+rVV10": -1.98, "r²SCAN": -1.83, "PBEsol": -1.88, "LDA": -2.06}], "agreement": {"margin": 0.015, "all methods": {"on_each_member's_sign": {"agree": 3, "disagree": 0}, "on_each_pair's_order": {"agree": 3, "disagree": 0}}, "r²SCAN against r²SCAN+rVV10": {"on_each_member's_sign": {"agree": 3, "disagree": 0}, "on_each_pair's_order": {"agree": 3, "disagree": 0}, "mean_difference": 0.11, "mean_absolute_difference_as_percent_of_the_mean_size": 6.0, "mean_absolute_difference_in_changes_between_members_as_percent_of_their_mean_size": 27.6}, "PBEsol against r²SCAN+rVV10": {"on_each_member's_sign": {"agree": 3, "disagree": 0}, "on_each_pair's_order": {"agree": 3, "disagree": 0}, "mean_difference": 0.0767, "mean_absolute_difference_as_percent_of_the_mean_size": 4.2, "mean_absolute_difference_in_changes_between_members_as_percent_of_their_mean_size": 17.2}, "LDA against r²SCAN+rVV10": {"on_each_member's_sign": {"agree": 3, "disagree": 0}, "on_each_pair's_order": {"agree": 3, "disagree": 0}, "mean_difference": -0.0633, "mean_absolute_difference_as_percent_of_the_mean_size": 3.5, "mean_absolute_difference_in_changes_between_members_as_percent_of_their_mean_size": 10.3}}}, {"quantity": "the polar phase's d33 with its plane clamped, in pm/V", "methods_and_checks": ["DFT, for one domain at 0 K, from structures that the learned potential PET-MAD proposed. Each functional has its own relaxations. Signs are for an axis along the polarisation, as counted from the fluorite structure. This quantity wasn't checked against measurements in HfO2 or ZrO2."], "members": [{"member": "Hf0.5Zr0.5O2", "r²SCAN+rVV10": -4.89, "r²SCAN": -4.56, "PBEsol": -4.87, "LDA": -5.12}, {"member": "HfO2", "r²SCAN+rVV10": -4.34, "r²SCAN": -4.12, "PBEsol": -4.39, "LDA": -4.52}, {"member": "ZrO2", "r²SCAN+rVV10": -5.51, "r²SCAN": -5.01, "PBEsol": -5.4, "LDA": -5.8}], "agreement": {"margin": 0.05, "all methods": {"on_each_member's_sign": {"agree": 3, "disagree": 0}, "on_each_pair's_order": {"agree": 3, "disagree": 0}}, "r²SCAN against r²SCAN+rVV10": {"on_each_member's_sign": {"agree": 3, "disagree": 0}, "on_each_pair's_order": {"agree": 3, "disagree": 0}, "mean_difference": 0.35, "mean_absolute_difference_as_percent_of_the_mean_size": 7.1, "mean_absolute_difference_in_changes_between_members_as_percent_of_their_mean_size": 23.9}, "PBEsol against r²SCAN+rVV10": {"on_each_member's_sign": {"agree": 3, "disagree": 0}, "on_each_pair's_order": {"agree": 3, "disagree": 0}, "mean_difference": 0.0267, "mean_absolute_difference_as_percent_of_the_mean_size": 1.2, "mean_absolute_difference_in_changes_between_members_as_percent_of_their_mean_size": 13.7}, "LDA against r²SCAN+rVV10": {"on_each_member's_sign": {"agree": 3, "disagree": 0}, "on_each_pair's_order": {"agree": 3, "disagree": 0}, "mean_difference": -0.233, "mean_absolute_difference_as_percent_of_the_mean_size": 4.7, "mean_absolute_difference_in_changes_between_members_as_percent_of_their_mean_size": 9.4}}}, {"quantity": "the tetragonal phase's static permittivity normal to the film, with its fourfold axis in the film's plane", "methods_and_checks": ["DFT, for one domain at 0 K, from structures that the learned potential PET-MAD proposed. Each functional has its own relaxations. Against measurements, the static permittivity of stress-free cells in r²SCAN+rVV10 had errors of −31 to +145% (8 values) in HfO2 and its alloys and −11 to +27% (6 values) in ZrO2 and its alloys."], "members": [{"member": "Hf0.5Zr0.5O2", "r²SCAN+rVV10": 123.5, "r²SCAN": 176.4, "PBEsol": 139.5, "LDA": 90.4}, {"member": "HfO2", "note": "Its own record lists a doubt. The tetragonal phase's ions don't respond linearly to fields of ±1 MV/cm in r²SCAN+rVV10, so its linear values may hold only for much smaller ones.", "r²SCAN+rVV10": 218.7, "r²SCAN": 488.8, "PBEsol": 263.0, "LDA": 133.9}, {"member": "ZrO2", "r²SCAN+rVV10": 82.4, "r²SCAN": 98.1, "PBEsol": 92.0, "LDA": 67.9}], "agreement": {"margin": 1.0, "all methods": {"on_each_member's_sign": {"agree": 3, "disagree": 0}, "on_each_pair's_order": {"agree": 3, "disagree": 0}}, "r²SCAN against r²SCAN+rVV10": {"on_each_member's_sign": {"agree": 3, "disagree": 0}, "on_each_pair's_order": {"agree": 3, "disagree": 0}, "mean_difference": 113.0, "mean_absolute_difference_as_percent_of_the_mean_size": 79.8, "mean_absolute_difference_in_changes_between_members_as_percent_of_their_mean_size": 186.6}, "PBEsol against r²SCAN+rVV10": {"on_each_member's_sign": {"agree": 3, "disagree": 0}, "on_each_pair's_order": {"agree": 3, "disagree": 0}, "mean_difference": 23.3, "mean_absolute_difference_as_percent_of_the_mean_size": 16.5, "mean_absolute_difference_in_changes_between_members_as_percent_of_their_mean_size": 25.5}, "LDA against r²SCAN+rVV10": {"on_each_member's_sign": {"agree": 3, "disagree": 0}, "on_each_pair's_order": {"agree": 3, "disagree": 0}, "mean_difference": -44.1, "mean_absolute_difference_as_percent_of_the_mean_size": 31.2, "mean_absolute_difference_in_changes_between_members_as_percent_of_their_mean_size": 51.6}}}, {"quantity": "the monoclinic phase's static permittivity normal to the film, with its long axis (when stress-free) along the film's normal and its twofold axis in the film's plane", "methods_and_checks": ["DFT, for one domain at 0 K, from structures that the learned potential PET-MAD proposed. Each functional has its own relaxations. Against measurements, the static permittivity of stress-free cells in r²SCAN+rVV10 had errors of −31 to +145% (8 values) in HfO2 and its alloys and −11 to +27% (6 values) in ZrO2 and its alloys."], "members": [{"member": "Hf0.5Zr0.5O2", "r²SCAN+rVV10": 15.8, "r²SCAN": 16.2, "PBEsol": 16.4, "LDA": 15.5}, {"member": "HfO2", "r²SCAN+rVV10": 14.8, "r²SCAN": 15.2, "PBEsol": 15.5, "LDA": 14.7}, {"member": "ZrO2", "r²SCAN+rVV10": 16.8, "r²SCAN": 17.3, "PBEsol": 17.4, "LDA": 16.4}], "agreement": {"margin": 0.2, "all methods": {"on_each_member's_sign": {"agree": 3, "disagree": 0}, "on_each_pair's_order": {"agree": 3, "disagree": 0}}, "r²SCAN against r²SCAN+rVV10": {"on_each_member's_sign": {"agree": 3, "disagree": 0}, "on_each_pair's_order": {"agree": 3, "disagree": 0}, "mean_difference": 0.433, "mean_absolute_difference_as_percent_of_the_mean_size": 2.7, "mean_absolute_difference_in_changes_between_members_as_percent_of_their_mean_size": 5.0}, "PBEsol against r²SCAN+rVV10": {"on_each_member's_sign": {"agree": 3, "disagree": 0}, "on_each_pair's_order": {"agree": 3, "disagree": 0}, "mean_difference": 0.633, "mean_absolute_difference_as_percent_of_the_mean_size": 4.0, "mean_absolute_difference_in_changes_between_members_as_percent_of_their_mean_size": 5.0}, "LDA against r²SCAN+rVV10": {"on_each_member's_sign": {"agree": 3, "disagree": 0}, "on_each_pair's_order": {"agree": 3, "disagree": 0}, "mean_difference": -0.267, "mean_absolute_difference_as_percent_of_the_mean_size": 1.7, "mean_absolute_difference_in_changes_between_members_as_percent_of_their_mean_size": 15.0}}}]}